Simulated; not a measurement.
{"formula": "NbV2Rh3", "space_group": "P4/mmm", "property": "magnetic ordering temperature, exchange couplings and magnons", "method": {"name": "r²SCAN linear response, with a classical Monte Carlo", "program": "The DFT code and UppASD 6.0.2"}, "notes": ["The spins are turned slightly, with all the electrons free to relax, and the energy is mapped on E = −Σ J e·e over pairs of unit vectors, so a positive J favours parallel spins.", "The model leaves out anisotropy, which can hold a collinear order against a small gain.", "The Curie–Weiss temperature is much rougher than an ordering temperature, and can have the wrong sign where couplings compete.", "A coupling's neighbours are the number of such pairs that an atom of its first site has, on average.", "The remaining notes are on the crystal's structure and ground state.", "r²SCAN can give a metal moments that are too large, or that the real one lacks, and can choose the wrong order."], "caution": "Some of these results are doubtful; see the notes after them.", "values": {"neel_temperature_K": null, "mean_field_temperature_K": null, "curie_weiss_temperature_K": 113, "model_keeps_the_order": false, "magnon_bandwidth_meV": null, "mean_spins_with_what_they_induce_μB": {"V": 1.08}, "chief_couplings": [{"pair": "V–V", "distance_Å": 2.8, "neighbours": 4, "spins": "parallel", "J_meV": 19.7}, {"pair": "V–V", "distance_Å": 3.55, "neighbours": 1, "spins": "opposed", "J_meV": -4.4}, {"pair": "V–V", "distance_Å": 3.95, "neighbours": 4, "spins": "parallel", "J_meV": -2.4}, {"pair": "V–V", "distance_Å": 5.59, "neighbours": 4, "spins": "parallel", "J_meV": -8.6}, {"pair": "V–V", "distance_Å": 6.25, "neighbours": 8, "spins": "parallel", "J_meV": 0.8}, {"pair": "V–V", "distance_Å": 8.39, "neighbours": 4, "spins": "parallel", "J_meV": -2.3}, {"pair": "V–V", "distance_Å": 9.11, "neighbours": 4, "spins": "opposed", "J_meV": -1.0}, {"pair": "V–V", "distance_Å": 11.19, "neighbours": 4, "spins": "parallel", "J_meV": 1.1}, {"pair": "V–V", "distance_Å": 11.19, "neighbours": 4, "spins": "parallel", "J_meV": 0.0}]}, "structure": {"cell": {"a": 2.795, "c": 10.97}, "sites": [["Nb", "1a", 0, 0, 0], ["V", "2g", 0, 0, 0.338], ["Rh", "1d", 0.5, 0.5, 0.5], ["Rh", "2h", 0.5, 0.5, 0.1853]], "relaxed_in": "r²SCAN", "starting_structure": "a calculated one from the Alexandria database"}, "ground_state": {"method": "r²SCAN", "program": "dft", "energy_above_hull_meV_per_atom": 43, "magnetic_order": "antiferromagnetic"}, "notes_on_the_results": {"notes": ["In this calculation it is a metal.", "All of one atom's couplings add up to: V +45.7 meV. In such a sum each counts as positive where it favours this order. The model fades them out between 12 and 24 Å, and each sum is of the faded ones, though the chief couplings are given whole. In the model, parallel spins lie 8.2 meV per spin above this order, with the structure held.", "Cooled in UppASD, the model ends in a spiral or canted state, 9.2 meV per spin below this order. That gain is 28.8% of the cooled state's energy. In that state the V–V pairs at 2.80 Å that are parallel in this order have a mean cosine of +0.50, and the V–V pairs at 5.59 Å that are parallel in this order have a mean cosine of −0.50.", "In a classical Monte Carlo (UppASD) the cooled state orders at 105 K, against 248 K in mean field. Since that state isn't the collinear order that was calculated, neither of its temperatures is given as a value. Couplings from small turns may not hold so far from the calculated order, so they suggest only that turning some spins would lower it. Moments this small change their size as they turn, which the model leaves out, so the temperatures may be wrong by a factor of two or more.", "The response is on a k-mesh of 648 points, with a smearing of 0.1 eV.", "A metal's distant couplings converge slowly. In our test on 142 metals of up to 16 atoms, by the force theorem, a k-mesh 1.5 times as fine, with the couplings faded out by 36 Å, changed the mean-field temperature by a median 1%. It changed those stiffnesses and magnon speeds that we would give as values by a median 3%, and one in ten by over 14%, and it reversed the order's stability against small turns in 9 of the metals."]}, "run_times": {"this_property": ["r²SCAN single point (12 atoms, 98 k-points, spin-polarised, light settings): 15 s on 4 vCPUs (AMD EPYC).", "r²SCAN single point with exchange couplings (12 atoms, 648 k-points, spin-polarised): 8.3 min on 16 vCPUs (Intel Xeon).", "UppASD, classical Heisenberg Monte Carlo temperature scan with the model's ground state (4 spins and 2,712 couplings per cell, supercells of some thousands of spins): 16 min on 4 vCPUs (AMD EPYC).", "Together these used 3.3 vCPU-hours."]}}